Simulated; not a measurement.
{"material": "amorphous SiO₂/largely crystalline HfO₂ with an oxide layer of 50% Cs and 50% Hg", "family": "dipole layers between amorphous silica and largely crystalline hafnia", "design": {"dopant": "Hg", "codopant": "Cs", "share": 50}, "added_cations_1e14_per_cm2": {"Cs": 3.63, "Hg": 3.63}, "method": "Learned potentials made this structure. NEP89 quenched the two films, and PET-MAD relaxed them, and then, with every mass set to 25 u, melted the middle of the stack at 5000 K, held it at 3200 K for 4.5 ps, cooled it to 1400 K in 9 ps and then to 100 K, and relaxed it. r²SCAN at 500 eV (PAW, Γ point, dipole correction) then relaxed it for up to 12 steps, towards 0.12 eV/Å. Atoms tagged 0 stayed where the potentials put them, and those tagged 2 moved as one body. The undoped stacks' and crystalline oxides' values were calculated beforehand in the DFT code, with the same PAW files. A threshold shift is the vacuum step of a blank, which is the same stack with a layer of HfO₂, less this stack's.", "check_against_measurements": "This method missed its check: for six elements, differences between mean shifts were 0.32 V off, where 0.25 was allowed and predicting no change gives 0.44. That supports a large change's direction, and not its size. The other quantities are unchecked. No measured shift was compared for Cs. No measured shift was compared for Hg.", "limits": "There is no silicon channel, gate metal or fixed charge, and the layer was put at the interface by hand. The potentials have no explicit long-range electrostatics. PET-MAD's energies favour large dipoles more than r²SCAN's do, so it probably exaggerates differences between layers. The slab's free faces can set its gap. The melt's height is fixed by an assumed volume for each oxide, which the added thickness mostly repeats.", "note": "This is one small glass. Its step scatters from glass to glass by 0.6 to 1.2 V, depending on the layer, so only the mean of many is a prediction. A state's shares are as the DFT code divides it among the atoms, and another division would give other shares.", "zero_of_the_shifts": "The blank only adds HfO₂ to HfO₂, which should shift nothing, yet its vacuum step lies 0.26 ± 0.05 V from that of the stack with no layer, for an unknown cause. So the zero of these shifts is unsure by about that much, and those from the blank were mostly more negative than the measured ones.", "threshold_shift_of_all_cells_V": {"mean": -1.656, "standard_error": 0.107, "cells": 99, "mean_from_the_stack_with_no_layer": -1.392}, "left_out_of_the_mean_because": "the gap was under 0.2 eV", "r2SCAN": {"vacuum_step_hafnia_less_silica_eV": -0.1, "slab_gap_eV": 0.032, "highest_filled_state_shares": {"O": 0.86, "Si": 0.0, "Hf": 0.04, "Cs": 0.01, "Hg": 0.09}, "lowest_empty_state_shares": {"O": 0.56, "Si": 0.0, "Hf": 0.01, "Cs": 0.02, "Hg": 0.4}, "threshold_shift_V": -0.648, "largest_force_left_eV_per_angstrom": 0.839, "dopants": {"Cs": {"effective_coordination_number": 5.61, "oxygen_bond_angstrom": 3.104, "share_of_its_oxygens_on_Si": 0.43, "share_of_its_oxygens_on_Hf": 0.52}, "Hg": {"effective_coordination_number": 2.4, "oxygen_bond_angstrom": 2.096, "share_of_its_oxygens_on_Si": 0.0, "share_of_its_oxygens_on_Hf": 0.75}}, "Si_O_Si_bridges": 48, "oxygens_on_one_Si": 1, "O_O_bonds": 0}, "structure_from_the_learned_potentials": {"cell_angstrom": [10.5, 10.5, 30.0], "elements": "O Si Si O Si Si O O O O O O O O Si Si O Si O O Si O Si O O O O O O O O O Si Si Si Si O Si O O O O O O O O O Si Si Si O O Si O Si Si Si O O Si O Si O O O O O O O O Si O O O O Hf O Hf Hf O O Hf O O Hf O O O O O O O O O Hf O O O O Hf Hf O Hf Hf Hf O O Hf O Hf O O Hf Hf Hf O Hf O Hf Hf O Hf O O O O O O O O O O O O Hf O O Hf O O Hf Hf O O O Cs O O Hg O Cs Hg Hg O Cs Hg Cs O", "tags": "00111101010010011110101010000111100000111001111110000100010111100000100121211221211121122222111212121221122221222221121211111112212111122221121211111111111111", "positions_angstrom": [[3.792, 8.636, 7.801], [7.759, 6.128, 6.068], [9.697, 1.287, 9.625], [5.622, 9.396, 12.414], [10.491, 8.783, 9.094], [2.156, 9.44, 11.166], [2.529, 9.743, 5.872], [4.162, 5.242, 10.014], [0.84, 8.974, 7.675], [9.632, 7.386, 9.144], [9.82, 1.981, 8.203], [0.315, 0.647, 6.184], [1.063, 8.632, 10.311], [5.934, 2.507, 5.777], [5.158, 8.145, 8.542], [5.978, 0.468, 11.986], [8.16, 3.457, 12.286], [3.192, 1.136, 9.216], [4.66, 1.42, 12.275], [5.305, 6.587, 8.16], [0.876, 1.354, 12.069], [7.894, 6.068, 7.679], [5.047, 5.185, 11.389], [7.062, 10.428, 5.732], [6.344, 3.003, 9.9], [6.581, 5.103, 5.62], [7.075, 1.338, 7.93], [5.059, 8.904, 5.494], [7.426, 7.683, 5.659], [5.145, 8.322, 10.118], [3.17, 8.434, 11.914], [6.244, 0.455, 10.388], [7.704, 3.677, 10.656], [0.003, 4.905, 6.207], [1.467, 10.311, 6.957], [2.9, 5.617, 6.001], [6.392, 8.9, 7.8], [5.436, 4.038, 6.085], [4.196, 4.014, 12.202], [5.0, 6.665, 12.151], [8.543, 2.115, 10.348], [0.161, 3.307, 6.054], [8.515, 2.015, 5.881], [6.614, 4.958, 11.21], [1.437, 10.342, 12.31], [0.585, 1.509, 10.482], [3.171, 2.432, 10.226], [8.482, 2.117, 13.163], [6.105, 1.567, 9.191], [7.073, 1.446, 6.311], [10.377, 5.223, 7.806], [4.625, 1.343, 8.509], [3.629, 8.592, 6.165], [8.714, 4.805, 9.843], [6.535, 8.962, 6.161], [9.963, 1.967, 6.583], [4.356, 5.309, 8.425], [2.117, 2.338, 12.569], [9.2, 5.596, 5.486], [3.575, 2.558, 11.802], [3.087, 10.359, 10.211], [4.752, 8.202, 11.674], [9.598, 10.137, 9.404], [1.372, 5.433, 5.533], [4.016, 4.548, 5.414], [2.956, 5.472, 7.626], [5.168, 4.098, 7.7], [2.117, 0.875, 8.03], [9.486, 5.195, 15.572], [3.246, 7.139, 5.593], [9.157, 5.873, 8.659], [7.266, 0.989, 12.851], [4.216, 7.518, 24.586], [2.537, 1.506, 18.768], [0.718, 10.332, 24.541], [7.648, 2.721, 19.196], [4.241, 9.224, 20.996], [0.718, 3.712, 23.051], [4.218, 8.964, 23.064], [9.385, 1.588, 18.867], [5.97, 5.127, 22.57], [4.275, 7.999, 19.409], [5.937, 9.319, 18.93], [9.51, 4.171, 18.757], [4.217, 3.711, 23.054], [0.674, 6.394, 20.186], [7.642, 9.186, 20.971], [5.969, 10.377, 22.58], [0.717, 5.078, 24.526], [7.715, 10.332, 24.541], [7.72, 5.079, 24.526], [2.468, 5.126, 22.57], [7.704, 3.96, 20.886], [0.92, 7.998, 15.629], [2.388, 0.006, 20.361], [7.715, 2.274, 24.582], [2.478, 3.979, 18.961], [7.715, 7.519, 24.585], [4.938, 5.549, 15.348], [5.966, 6.374, 24.156], [5.952, 0.178, 20.478], [4.215, 2.272, 24.584], [0.718, 8.966, 23.067], [9.267, 3.484, 16.379], [7.6, 8.088, 19.222], [2.468, 2.597, 22.769], [9.468, 7.851, 22.775], [7.717, 8.965, 23.065], [9.466, 10.378, 22.585], [5.967, 5.388, 20.434], [5.966, 7.851, 22.773], [2.466, 10.378, 22.582], [9.466, 6.372, 24.156], [9.466, 1.13, 24.165], [2.467, 6.374, 24.156], [9.171, 9.262, 18.827], [9.596, 5.271, 20.441], [0.717, 2.274, 24.581], [9.506, 0.041, 20.352], [5.966, 1.126, 24.163], [8.584, 2.403, 14.73], [0.747, 2.686, 19.015], [0.544, 2.765, 16.936], [5.883, 6.814, 18.953], [0.699, 3.898, 20.893], [7.923, 6.461, 20.389], [5.874, 1.564, 18.912], [9.466, 2.599, 22.771], [4.221, 10.33, 24.538], [2.801, 9.283, 18.801], [4.218, 5.078, 24.527], [4.152, 1.226, 20.765], [3.008, 6.548, 18.667], [0.723, 9.318, 20.969], [4.164, 2.697, 19.384], [9.468, 5.126, 22.569], [5.965, 2.598, 22.77], [7.716, 3.713, 23.052], [2.468, 7.852, 22.774], [7.938, 7.139, 17.372], [2.415, 5.405, 20.379], [2.467, 1.129, 24.164], [7.704, 1.182, 20.654], [0.717, 7.518, 24.585], [5.807, 4.051, 19.006], [2.291, 4.489, 15.12], [4.195, 3.962, 20.967], [7.555, 3.064, 17.212], [1.936, 7.352, 17.231], [4.18, 6.496, 20.82], [6.75, 0.39, 16.307], [6.486, 5.927, 16.516], [9.652, 7.449, 16.41], [10.0, 1.531, 12.856], [8.406, 6.348, 13.108], [4.293, 7.782, 15.236], [1.826, 0.254, 16.124], [0.728, 1.223, 20.46]]}, "structure_after_r2SCAN": {"cell_angstrom": [10.5, 10.5, 30.0], "elements": "O Si Si O Si Si O O O O O O O O Si Si O Si O O Si O Si O O O O O O O O O Si Si Si Si O Si O O O O O O O O O Si Si Si O O Si O Si Si Si O O Si O Si O O O O O O O O Si O O O O Hf O Hf Hf O O Hf O O Hf O O O O O O O O O Hf O O O O Hf Hf O Hf Hf Hf O O Hf O Hf O O Hf Hf Hf O Hf O Hf Hf O Hf O O O O O O O O O O O O Hf O O Hf O O Hf Hf O O O Cs O O Hg O Cs Hg Hg O Cs Hg Cs O", "tags": "00111101010010011110101010000111100000111001111110000100010111100000100121211221211121122222111212121221122221222221121211111112212111122221121211111111111111", "positions_angstrom": [[3.792, 8.636, 7.801], [7.759, 6.128, 6.068], [9.653, 1.284, 9.621], [5.576, 9.394, 12.41], [10.485, 8.788, 9.085], [2.112, 9.468, 11.181], [2.529, 9.743, 5.872], [4.134, 5.245, 10.009], [0.84, 8.974, 7.675], [9.629, 7.388, 9.146], [9.82, 1.981, 8.203], [0.315, 0.647, 6.184], [1.045, 8.629, 10.316], [5.934, 2.507, 5.777], [5.158, 8.145, 8.542], [5.947, 0.448, 11.942], [8.148, 3.471, 12.234], [3.19, 1.139, 9.215], [4.643, 1.409, 12.27], [5.305, 6.587, 8.16], [0.806, 1.37, 12.122], [7.894, 6.068, 7.679], [5.019, 5.188, 11.385], [7.062, 10.428, 5.732], [6.304, 3.005, 9.9], [6.581, 5.103, 5.62], [7.075, 1.338, 7.93], [5.059, 8.904, 5.494], [7.426, 7.683, 5.659], [5.104, 8.326, 10.116], [3.132, 8.466, 11.947], [6.204, 0.422, 10.35], [7.666, 3.694, 10.637], [0.003, 4.905, 6.207], [1.467, 10.311, 6.957], [2.9, 5.617, 6.001], [6.392, 8.9, 7.8], [5.436, 4.038, 6.085], [4.188, 4.002, 12.194], [4.95, 6.666, 12.144], [8.477, 2.101, 10.307], [0.161, 3.307, 6.054], [8.515, 2.015, 5.881], [6.584, 4.98, 11.17], [1.333, 10.331, 12.324], [0.493, 1.51, 10.544], [3.144, 2.434, 10.221], [8.373, 2.152, 13.148], [6.102, 1.568, 9.186], [7.073, 1.446, 6.311], [10.377, 5.223, 7.806], [4.625, 1.343, 8.509], [3.629, 8.592, 6.165], [8.705, 4.811, 9.836], [6.535, 8.962, 6.161], [9.963, 1.967, 6.583], [4.356, 5.309, 8.425], [2.101, 2.312, 12.565], [9.2, 5.596, 5.486], [3.556, 2.554, 11.795], [3.053, 10.374, 10.232], [4.717, 8.196, 11.667], [9.582, 10.13, 9.39], [1.372, 5.433, 5.533], [4.016, 4.548, 5.414], [2.956, 5.472, 7.626], [5.168, 4.098, 7.7], [2.117, 0.875, 8.03], [8.452, 5.525, 15.081], [3.246, 7.139, 5.593], [9.157, 5.873, 8.659], [7.274, 0.943, 12.744], [2.972, 8.043, 24.113], [1.319, 2.004, 18.381], [-0.526, 10.857, 24.068], [6.412, 3.243, 18.756], [3.004, 9.755, 20.504], [-0.526, 4.237, 22.578], [2.974, 9.489, 22.591], [8.159, 2.143, 18.336], [4.726, 5.652, 22.096], [3.023, 8.528, 18.913], [4.677, 9.836, 18.433], [8.251, 4.72, 18.275], [2.973, 4.236, 22.58], [-0.563, 6.925, 19.719], [6.398, 9.71, 20.454], [4.726, 10.902, 22.106], [-0.527, 5.603, 24.053], [6.471, 10.856, 24.068], [6.476, 5.604, 24.053], [1.224, 5.651, 22.097], [6.459, 4.494, 20.4], [-0.367, 8.158, 15.046], [1.177, 0.515, 19.914], [6.471, 2.799, 24.109], [1.294, 4.494, 18.556], [6.471, 8.044, 24.112], [3.7, 6.066, 15.066], [4.722, 6.899, 23.683], [4.724, 0.679, 20.012], [2.971, 2.797, 24.111], [-0.526, 9.49, 22.593], [8.234, 3.971, 16.123], [6.332, 8.602, 18.676], [1.224, 3.122, 22.296], [8.224, 8.376, 22.302], [6.473, 9.49, 22.592], [8.222, 10.903, 22.112], [4.716, 5.924, 19.979], [4.722, 8.376, 22.3], [1.223, 10.903, 22.109], [8.222, 6.897, 23.683], [8.222, 1.655, 23.692], [1.223, 6.898, 23.683], [7.89, 9.822, 18.296], [8.35, 5.817, 19.984], [-0.527, 2.799, 24.108], [8.228, 0.549, 19.874], [4.723, 1.651, 23.69], [8.132, 2.442, 14.7], [-0.41, 3.217, 18.666], [-0.461, 3.372, 16.655], [4.621, 7.312, 18.447], [-0.547, 4.442, 20.425], [6.692, 6.994, 19.845], [4.657, 2.084, 18.441], [8.222, 3.124, 22.298], [2.977, 10.855, 24.065], [1.528, 9.782, 18.349], [2.974, 5.602, 24.054], [2.946, 1.752, 20.33], [1.766, 7.054, 18.175], [-0.537, 9.822, 20.471], [2.947, 3.198, 18.961], [8.224, 5.651, 22.096], [4.721, 3.123, 22.297], [6.472, 4.238, 22.579], [1.224, 8.377, 22.301], [6.506, 7.778, 16.718], [1.189, 5.948, 19.939], [1.223, 1.654, 23.691], [6.479, 1.727, 20.176], [-0.527, 8.043, 24.112], [4.583, 4.585, 18.505], [1.341, 4.495, 14.829], [3.014, 4.512, 20.494], [6.309, 3.669, 16.674], [0.653, 7.608, 16.67], [2.934, 7.047, 20.339], [5.712, 0.833, 15.895], [5.397, 5.664, 16.493], [8.291, 7.826, 15.85], [9.983, 1.654, 13.015], [8.709, 6.706, 12.5], [3.382, 8.099, 15.024], [-0.248, 0.498, 16.157], [-0.534, 1.71, 20.033]]}, "run_times": ["melt and quench of 2 cells with the learned potential PET-MAD, 64 runs (158 atoms): 2,548 to 8,130 s each on 4 vCPUs (AMD EPYC, Intel Xeon).", "r²SCAN relaxation, 119 runs (158 atoms): 164 to 1,508 s each on 16 vCPUs (AMD EPYC, Intel Xeon).", "HSE06 single point, 3 runs (158 atoms): 474 to 675 s each on 16 vCPUs (AMD EPYC)."]}